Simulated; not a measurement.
{"formula": "SnGeTe2", "space_group": "R3m", "property": "point defect", "of": {"defect": "Ge on Sn's site"}, "method": {"name": "DD-RSH-CAM supercell at one k-point, with the atoms held where r²SCAN+rVV10 left them after a search in PBEsol, and corrected for its size", "program": "VASP 6.6.1, with our DFT code for the band gap and the permittivities, and pydefect 0.10.1 for the correction", "known_error": "This sort of defect wasn't checked systematically, but donors' levels deeper than 0.1 eV were 0.4 eV from measured ones on average, and anion vacancies' 0.2 eV."}, "notes": ["Charges from +2 to −2 were calculated, in a supercell of 48 atoms whose images lie 12.0 Å apart. There, at one mean-value k-point, away from Γ, VASP relaxed 14 defect structures with PBEsol, and then, with r²SCAN+rVV10, the best at each charge that the defect held. A relaxation stops, often at its first step in the second functional, once it is predicted to gain under 4 meV more in the first or 8 meV in the second, and that gain is counted. One that runs out of steps may have up to 50 meV left. The size correction (after Kumagai and Oba) uses a static permittivity of 23 to 30 by axis.", "An electron that might trap itself beside it wasn't sought. Only the nearest neighbours are listed, so longer bonds may be left out.", "The remaining notes are on the crystal's structure and ground state.", "With spin–orbit coupling a gap in r²SCAN+rVV10 is usually too narrow, so it needn't be nearer the real one than the gap without."], "caution": "The crystal's structure or ground state is in some doubt; see the notes after the results.", "structure": {"cell": {"a": 4.184, "c": 24.708}, "sites": [["Sn", "3a", 0, 0, 0], ["Ge", "3a", 0, 0, 0.1752], ["Te", "3a", 0, 0, 0.5974], ["Te", "3a", 0, 0, 0.7841]], "relaxed_in": "r²SCAN+rVV10", "starting_structure": "a calculated one from the Alexandria database"}, "values": {"host_band_gap_eV": 0.19, "stable_charges": [0], "transition_levels": []}, "ground_state": {"method": "r²SCAN+rVV10", "program": "our DFT code", "energy_above_hull_meV_per_atom": 63, "magnetic_order": "none"}, "notes_on_the_results": {"notes": ["VASP then ran DD-RSH-CAM on two of the defect's structures and on the perfect cell, with the atoms held. Those are the states that were stable in r²SCAN or might become so, and the hybrid hasn't tested any other charge. The valence-band top is the perfect cell's highest level, moved by r²SCAN's step from its k-point to the true top, and the gap of 0.2 eV is DD-RSH-CAM's by our DFT code. Spin–orbit coupling is left out, and may narrow that gap by up to a few tenths of an eV. DD-RSH-CAM's share of exact exchange falls from 100% at short range to 5% at long range, which is the inverse of the crystal's electronic permittivity, and is half way between at 0.4 Å.", "The defect is neutral at every Fermi level, with no level found in the gap. No positive state was found to be stable in the gap. No negative state was found to be stable in the gap (though the crossing (0/−2) lies only 0.07 eV inside the conduction band).", "Counting from the valence-band top, the study from r²SCAN+rVV10's energies, in HSE06's gap of 0.3 eV, has (0/−2) at 0.23 eV. That puts (0/−2) 0.05 eV below HSE06's conduction-band bottom.", "At a charge of 0, it has 3 Te at 2.77 Å, where Sn had 3 Te at 2.96 Å.", "The remaining notes are on the crystal's structure and ground state.", "Another structure of this formula, one from Alexandria in space group R-3m, lies 27 meV per atom below the crystal.", "In r²SCAN+rVV10, a gap as narrow as this crystal's is often half the real one, or less."]}, "run_times": {"this_property": ["Our DFT code, r²SCAN DFPT permittivity and Born charges with their ground state (4 atoms, 242 k-points, 1,024-point k-mesh for the density and further k-points of its own for the field's response): 1.8 min on 4 vCPUs (AMD EPYC).", "Our DFT code, RPA@r²SCAN dielectric matrix at one q-point with its ground state (4 atoms, 4 k-points, 1,121 empty bands, 150 eV screening cutoff): 8 s on 16 vCPUs (AMD EPYC).", "Our DFT code, DD-RSH-CAM single point (4 atoms, 196 k-points): 41 s on 16 vCPUs (AMD EPYC).", "Our DFT code, DD-RSH-CAM's screened stand-in single point with band energies (4 atoms, 196 k-points, bands at 7 k-points): 1.9 min on 16 vCPUs (AMD EPYC).", "Our DFT code, r²SCAN single point, 2 runs (4 atoms): 3 s (100 k-points) and 6 s (392 k-points) on 4 vCPUs (AMD EPYC).", "Our DFT code, r²SCAN single point with band energies, 6 runs (4 atoms): from 4 s (242 k-points, bands at 9 k-points) to 9 s (242 k-points, bands at 151 k-points) on 4 vCPUs (AMD EPYC), summing to 40 s.", "Our DFT code, HSE06 single point with band energies (4 atoms, 196 k-points, bands at 7 k-points): 1.7 min on 16 vCPUs (AMD EPYC).", "Our DFT code, r²SCAN DFPT Γ-point phonons, permittivity and Born charges with their ground state (4 atoms, 242 k-points, 1,024-point k-mesh for the density and further k-points of its own for the field's response): 35 s on 16 vCPUs (AMD EPYC).", "pydefect, finite-size charge corrections, 15 runs: 2 to 3 s each on 4 vCPUs, summing to 35 s.", "Its runs, timed or not, include those on the perfect crystal, and the semilocal search for the defect's structures."]}}